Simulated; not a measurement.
{"material": "amorphous Ge₄₀In₁₇Te₄₃", "family": "infrared chalcogenide glasses", "design": {"base": "Te", "second": "Ge", "second_percent": 40, "third": "In", "third_percent": 17, "fourth": null, "fourth_percent": 0}, "nominal_atomic_percent": {"Ge": 40.0, "In": 17.0, "Te": 43.0}, "method": "A learned potential (a NEP) cooled 6 melts of about 100 atoms (starting temperature 1200 K) at 0.7 K/ps, under 0.3 GPa, and another, PET-MAD, annealed them. r²SCAN+rVV10 then relaxed each glass's atoms and volume at 0 K. The melts were cooled under a load, which was chosen to bring six trial glasses near their measured densities. So fast a quench leaves more disorder than a real glass has, and the composition may really crystallise or unmix. The cells were relaxed in r²SCAN+rVV10 at one k-point, without spin, first by VASP and then more tightly by our DFT code, which moved a cell's atoms by up to 1.12 Å. The density, the neighbours, the spectrum and HSE06's levels are our DFT code's, of the cells as it left them. The moduli, the formation energy and any dielectric constant are VASP's, of the cells as VASP had left them. A cell counts as relaxed if no force is over 0.15 eV/Å. A learned potential proposes how the ions follow a strain or a field, and directions in which it slides are pinned. That can leave one cell's modulus a fifth too high. The moduli are Voigt's averages, an upper bound. Neighbours are counted within 0.4 Å of the sum of their covalent radii but not across four-membered rings, and their means are over the atoms. The mean bond length averages each kind of bond's median. The formation energy is from the elements' crystals and molecules, whose runs had their own cutoff and k-meshes, with no correction. The electrons' responses are plain r²SCAN's. The spectrum is our DFT code's, of independent electrons on a 2×2×2 mesh, with the empty bands raised by HSE06's shift. Tauc's line is fitted where α is 100,000 to 400,000 per cm. The index is at 1550 nm, from that spectrum alone. The index leaves out the defects' absorption, below the Tauc gap or under 0.25 eV in r²SCAN. A nearly gapless cell's index can be a fifth from the others'. In plain r²SCAN the mean gap of the cells is 0.39 eV at Γ, but 0.11 eV on the spectrum's mesh, so a gap at Γ can overstate a cell's band gap.", "check_against_measurements": {"summary": "Against measurements on chalcogenide films and glasses, this method's mean error, and its root-mean-square error in a change, were: density 3% low and 4% (32 cases, and 1 with no value); Young's modulus 14% low and 20% (32 cases); index 7% high and 11% (18 cases); dielectric constant κ 4% high and 24% (8 cases, and 2 with no value); Tauc gap 22% low and 29% (27 cases). Over amorphous materials of all sorts, they were 1% high and 2% for 50 bond lengths, and 1% high and 13% for 53 coordination numbers. Between like materials the Tauc gap did no better than predicting no change. There were too few cases to judge dielectric constant κ. No formation energy or thermal conductivity was compared. The check didn't have our DFT code's relaxation, spectra and levels, so the errors with those are untested.", "properties": {"density": {"bar": "met", "least_change_taken_as_resolved": "10%"}, "Young's modulus": {"bar": "missed, with an error in a change of 20%, against a bar of 13% and 44% for predicting no change", "least_change_taken_as_resolved": "22%"}, "refractive index": {"bar": "missed, with an error in a change of 11%, against a bar of 3.5% and 22% for predicting no change", "least_change_taken_as_resolved": "13%"}, "mean bond length": {"bar": "missed, with an error in a change of 2.7% among films, against a bar of 2% and 22% for predicting no change", "least_change_taken_as_resolved": "4%"}, "mean coordination number": {"bar": "missed, with an error in a change of 13% (15% among films), against a bar of 10% and 69% for predicting no change", "least_change_taken_as_resolved": "17%"}}, "failed": {"Tauc gap, between like materials": "an error in a change of 29%, against a bar of 9% and 24% for predicting no change"}}, "density_g_per_cm3": {"mean": 5.766, "standard_error": 0.019, "cells": 6}, "youngs_modulus_gpa": null, "refractive_index": {"mean": 4.808, "standard_error": 0.068, "cells": 6}, "mean_coordination": {"mean": 3.39, "standard_error": 0.023, "cells": 6}, "mean_bond_length_angstrom": {"mean": 2.745, "standard_error": 0.004, "cells": 6}, "formation_energy_ev_per_atom": {"mean": -0.035, "standard_error": 0.003, "cells": 6}, "reuss_lower_bound_on_youngs_modulus_gpa": null, "neighbours": {"Ge": {"Ge": {"number": 1.717, "median_distance_angstrom": 2.519}, "In": {"number": 0.304, "median_distance_angstrom": 2.74}, "Te": {"number": 1.738, "median_distance_angstrom": 2.713}}, "In": {"Ge": {"number": 0.716, "median_distance_angstrom": 2.74}, "In": {"number": 0.235, "median_distance_angstrom": 2.969}, "Te": {"number": 3.029, "median_distance_angstrom": 2.931}}, "Te": {"Ge": {"number": 1.616, "median_distance_angstrom": 2.713}, "In": {"number": 1.198, "median_distance_angstrom": 2.931}}}, "each_cells_hse06_gap_between_levels_at_gamma_ev": [0.428, 0.583, 0.696, 0.527, 0.609, 0.407], "hse06_shift_of_the_spectrum_ev": 0.212, "each_cells_refractive_index": [4.582, 4.805, 4.741, 4.785, 4.984, 5.005], "notes_on_the_results": {"why_null": "Values of youngs_modulus_gpa and reuss_lower_bound_on_youngs_modulus_gpa that aren't known to be sound are left out.", "remarks": ["Cell 1 gave no response to a field. As VASP had left it, its gap in r²SCAN is under 0.25 eV on the spectrum's finer mesh, which is too narrow for a finite field, and its response is left out.", "Cell 2 gave no response to a field. As VASP had left it, its gap in r²SCAN is under 0.25 eV, which is too narrow for a finite field.", "Cell 3 gave no response to a field. As VASP had left it, its gap in r²SCAN is under 0.25 eV on the spectrum's finer mesh, which is too narrow for a finite field, and its response is left out.", "Cell 4 gave no response to a field. As VASP had left it, its gap in r²SCAN is under 0.25 eV, which is too narrow for a finite field.", "HSE06's highest filled and lowest empty levels at Γ may be a defect's.", "HSE06's shift is how much further apart it puts the six levels on each side of the gap, on average, than r²SCAN does.", "No Tauc gap is given, since the fitted line ends below the cells' lowest transitions.", "The cells that have a spectrum have a mean density of 5.766 g/cm³.", "These cells' mean spectrum absorbs at the index's wavelength (α is about 100,000 cm⁻¹), so that figure is the real part."]}, "run_times": ["melt and quench on a learned NEP in LAMMPS, and an anneal on PET-MAD-S 1.6, 6 runs (97 to 103 atoms): 791 to 847 s each on 4 vCPUs (Intel Xeon).", "r²SCAN+rVV10 relaxation in our DFT code, 6 runs (97 to 103 atoms): 145 to 510 s each on 8 vCPUs (AMD EPYC, Intel Xeon).", "r²SCAN optical spectrum and HSE06 levels in our DFT code, 6 runs (97 to 103 atoms): 96 to 199 s each on 16 vCPUs (AMD EPYC, Intel Xeon)."]}